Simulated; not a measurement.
{"material": "amorphous SiO₂/largely crystalline HfO₂ with an oxide layer of 50% Lu and 50% Sr", "family": "dipole layers between amorphous silica and largely crystalline hafnia", "design": {"dopant": "Sr", "codopant": "Lu", "share": 50}, "added_cations_1e14_per_cm2": {"Lu": 3.63, "Sr": 3.63}, "method": "Learned potentials made this structure. NEP89 quenched the two films, and PET-MAD relaxed them, and then, with every mass set to 25 u, melted the middle of the stack at 5000 K, held it at 3200 K for 4.5 ps, cooled it to 1400 K in 9 ps and then to 100 K, and relaxed it. r²SCAN at 500 eV (PAW, Γ point, dipole correction) then relaxed it for up to 12 steps, towards 0.12 eV/Å. Atoms tagged 0 stayed where the potentials put them, and those tagged 2 moved as one body. The undoped stacks' and crystalline oxides' values were calculated beforehand in the DFT code, with the same PAW files. A threshold shift is the vacuum step of a blank, which is the same stack with a layer of HfO₂, less this stack's.", "check_against_measurements": "This method missed its check: for six elements, differences between mean shifts were 0.32 V off, where 0.25 was allowed and predicting no change gives 0.44. That supports a large change's direction, and not its size. The other quantities are unchecked. No measured shift was compared for Lu. Measured with Sr alone, in other stacks: the most negative of five caps of unknown dose (Kirsch et al., Applied Physics Letters, 2008), whose shifts were 0.25 to 0.6 V in size (Sivasubramani et al., VLSI Symposium 2007).", "limits": "There is no silicon channel, gate metal or fixed charge, and the layer was put at the interface by hand. The potentials have no explicit long-range electrostatics. PET-MAD's energies favour large dipoles more than r²SCAN's do, so it probably exaggerates differences between layers. The slab's free faces can set its gap. The melt's height is fixed by an assumed volume for each oxide, which the added thickness mostly repeats.", "note": "This is one small glass. Its step scatters from glass to glass by 0.6 to 1.2 V, depending on the layer, so only the mean of many is a prediction. A state's shares are as the DFT code divides it among the atoms, and another division would give other shares.", "zero_of_the_shifts": "The blank only adds HfO₂ to HfO₂, which should shift nothing, yet its vacuum step lies 0.26 ± 0.05 V from that of the stack with no layer, for an unknown cause. So the zero of these shifts is unsure by about that much, and those from the blank were mostly more negative than the measured ones.", "threshold_shift_of_all_cells_V": {"mean": -0.801, "standard_error": 0.08, "cells": 128, "mean_from_the_stack_with_no_layer": -0.537}, "r2SCAN": {"vacuum_step_hafnia_less_silica_eV": -0.537, "slab_gap_eV": 3.748, "highest_filled_state_shares": {"O": 0.87, "Si": 0.01, "Hf": 0.01, "Lu": 0.1, "Sr": 0.01}, "lowest_empty_state_shares": {"O": 0.7, "Si": 0.2, "Hf": 0.01, "Lu": 0.02, "Sr": 0.06}, "threshold_shift_V": -1.848, "largest_force_left_eV_per_angstrom": 1.607, "dopants": {"Lu": {"effective_coordination_number": 4.99, "oxygen_bond_angstrom": 2.191, "share_of_its_oxygens_on_Si": 0.44, "share_of_its_oxygens_on_Hf": 0.56}, "Sr": {"effective_coordination_number": 5.08, "oxygen_bond_angstrom": 2.513, "share_of_its_oxygens_on_Si": 0.53, "share_of_its_oxygens_on_Hf": 0.53}}, "Si_O_Si_bridges": 42, "oxygens_on_one_Si": 12, "O_O_bonds": 0}, "structure_from_the_learned_potentials": {"cell_angstrom": [10.5, 10.5, 29.0], "elements": "O Si Si Si O O O Si O O O Si Si O Si O Si Si Si O Si O O Si O O O Si Si O O O O O Si O O Si O O Si O O O O Si O O Si O O O O Si O Si O O O Si Si O O Si O O O O O O O O Hf O O Hf O O O O Hf O O Hf Hf O Hf O O O Hf O Hf O O O O O Hf O Hf O O O Hf O O Hf O O Hf Hf O O Hf O O O O Hf Hf O O O O Hf O Hf O O Hf O O O Hf O O O Hf O Hf O O Hf O Lu O Sr Sr O Sr O Lu O Lu O Lu O Sr O O O", "tags": "111000111110010001101110010110011100010110000011001010110000011100100001212122111212211222111112212121112212111121222211221111222212112222221121111111111111111111", "positions_angstrom": [[6.093, 10.212, 13.012], [4.666, 3.501, 11.402], [6.529, 7.172, 9.078], [1.159, 3.825, 5.902], [6.919, 7.622, 5.917], [6.469, 1.469, 6.139], [10.394, 4.33, 9.918], [10.174, 4.197, 11.532], [1.708, 1.378, 15.196], [9.537, 1.409, 14.46], [1.281, 6.807, 14.329], [8.874, 3.632, 6.227], [10.361, 4.846, 8.402], [1.43, 8.777, 12.716], [3.841, 4.795, 5.705], [1.033, 4.197, 7.488], [7.846, 0.888, 6.816], [8.154, 1.515, 9.762], [4.433, 9.348, 9.916], [4.77, 3.497, 5.306], [7.381, 4.473, 10.631], [9.736, 1.174, 9.753], [1.832, 9.043, 15.391], [8.081, 8.376, 6.801], [1.217, 0.791, 8.138], [8.561, 4.456, 11.747], [1.856, 8.238, 7.319], [0.922, 8.431, 14.227], [0.35, 0.08, 9.297], [8.982, 2.022, 6.52], [10.392, 9.069, 8.771], [0.314, 5.455, 12.415], [5.438, 8.035, 9.95], [1.365, 4.248, 14.579], [2.26, 1.358, 7.036], [3.602, 4.779, 7.304], [3.718, 9.927, 8.529], [0.127, 1.522, 15.606], [2.317, 4.683, 5.113], [7.698, 3.116, 9.738], [6.034, 0.665, 11.74], [7.567, 8.204, 8.36], [1.594, 2.268, 5.887], [10.159, 4.002, 5.275], [4.715, 6.122, 5.384], [6.066, 3.047, 6.19], [4.134, 3.736, 9.851], [7.523, 0.94, 11.125], [0.318, 7.854, 7.795], [0.245, 6.421, 8.568], [3.286, 8.922, 11.006], [8.157, 9.908, 6.26], [2.73, 0.633, 12.631], [4.162, 3.597, 8.247], [0.356, 2.886, 12.08], [0.408, 5.417, 14.082], [7.372, 3.883, 5.665], [3.384, 2.216, 7.848], [7.768, 0.681, 8.402], [3.17, 9.232, 7.152], [5.41, 7.195, 6.394], [5.993, 4.466, 11.487], [7.277, 5.916, 9.82], [2.184, 9.91, 11.804], [5.585, 6.609, 7.909], [2.811, 0.039, 6.259], [5.26, 2.096, 11.949], [9.612, 7.793, 6.674], [8.996, 4.578, 7.55], [4.389, 8.449, 6.462], [5.712, 3.369, 7.761], [3.465, 3.966, 12.353], [4.229, 0.04, 23.458], [4.721, 7.42, 18.59], [5.701, 0.041, 22.073], [3.228, 0.211, 19.755], [2.936, 8.797, 23.831], [8.221, 7.039, 21.879], [9.82, 8.592, 14.314], [10.118, 7.752, 19.67], [0.458, 1.612, 18.362], [8.225, 3.54, 21.88], [9.913, 7.626, 17.015], [4.229, 3.54, 23.461], [6.813, 5.293, 22.365], [4.09, 5.051, 19.232], [8.633, 7.497, 15.456], [5.696, 7.041, 22.071], [0.13, 1.79, 23.881], [0.13, 8.791, 23.884], [3.084, 0.059, 16.2], [6.669, 3.716, 18.293], [8.019, 3.633, 19.754], [7.006, 1.747, 20.255], [1.797, 5.326, 20.28], [2.976, 0.041, 21.873], [5.377, 8.789, 23.886], [1.93, 7.103, 17.985], [9.481, 3.54, 23.462], [4.178, 2.034, 19.477], [1.563, 5.295, 22.359], [10.253, 0.304, 16.717], [7.307, 0.079, 17.946], [4.221, 1.532, 16.444], [1.566, 1.792, 22.358], [0.445, 7.044, 22.068], [4.826, 10.15, 18.719], [6.816, 1.79, 22.366], [1.7, 1.657, 20.228], [9.318, 2.158, 19.307], [6.014, 8.857, 17.742], [8.369, 6.941, 19.717], [5.701, 3.541, 22.074], [6.916, 5.422, 20.274], [1.565, 8.793, 22.357], [0.45, 0.042, 22.068], [0.128, 5.292, 23.884], [5.374, 5.292, 23.887], [7.126, 6.801, 14.386], [2.865, 3.528, 19.753], [9.479, 7.041, 23.461], [8.227, 0.034, 21.881], [2.089, 0.05, 17.986], [7.306, 8.831, 20.08], [5.288, 5.366, 16.394], [8.258, 0.177, 19.752], [2.974, 3.543, 21.877], [9.484, 0.038, 23.46], [8.187, 5.293, 23.835], [8.19, 1.793, 23.836], [0.553, 8.68, 18.248], [2.934, 5.297, 23.83], [4.632, 9.073, 16.156], [10.332, 2.723, 16.671], [6.814, 8.791, 22.364], [2.969, 7.05, 21.875], [0.448, 3.543, 22.069], [2.937, 1.794, 23.83], [4.226, 7.042, 23.459], [5.378, 1.79, 23.887], [2.99, 6.886, 19.653], [2.214, 8.814, 20.075], [8.187, 8.79, 23.837], [5.768, 5.56, 18.233], [4.178, 7.313, 13.718], [2.016, 2.568, 13.278], [1.204, 10.364, 10.622], [2.87, 6.523, 12.087], [6.894, 4.305, 14.84], [5.242, 0.099, 10.439], [0.296, 5.071, 17.351], [6.92, 2.121, 16.005], [8.109, 0.517, 15.796], [10.143, 10.289, 19.208], [5.774, 8.462, 14.198], [9.543, 5.578, 14.95], [5.762, 1.776, 17.841], [7.269, 8.997, 15.886], [3.365, 6.81, 15.878], [7.239, 7.075, 17.951], [9.196, 5.125, 19.13], [1.674, 3.279, 18.252]]}, "structure_after_r2SCAN": {"cell_angstrom": [10.5, 10.5, 29.0], "elements": "O Si Si Si O O O Si O O O Si Si O Si O Si Si Si O Si O O Si O O O Si Si O O O O O Si O O Si O O Si O O O O Si O O Si O O O O Si O Si O O O Si Si O O Si O O O O O O O O Hf O O Hf O O O O Hf O O Hf Hf O Hf O O O Hf O Hf O O O O O Hf O Hf O O O Hf O O Hf O O Hf Hf O O Hf O O O O Hf Hf O O O O Hf O Hf O O Hf O O O Hf O O O Hf O Hf O O Hf O Lu O Sr Sr O Sr O Lu O Lu O Lu O Sr O O O", "tags": "111000111110010001101110010110011100010110000011001010110000011100100001212122111212211222111112212121112212111121222211221111222212112222221121111111111111111111", "positions_angstrom": [[6.206, 10.52, 13.092], [4.666, 3.633, 11.362], [6.533, 7.174, 9.082], [1.159, 3.825, 5.902], [6.919, 7.622, 5.917], [6.469, 1.469, 6.139], [10.436, 4.238, 9.873], [10.248, 4.087, 11.494], [1.055, 1.351, 14.762], [8.93, 1.602, 13.805], [0.942, 7.02, 14.044], [8.874, 3.632, 6.227], [10.361, 4.846, 8.402], [1.24, 8.992, 12.578], [3.841, 4.795, 5.705], [1.033, 4.197, 7.488], [7.846, 0.888, 6.816], [8.166, 1.56, 9.719], [4.426, 9.365, 9.921], [4.77, 3.497, 5.306], [7.447, 4.462, 10.563], [9.735, 1.192, 9.739], [1.317, 9.167, 15.278], [8.081, 8.376, 6.801], [1.217, 0.791, 8.138], [8.609, 4.276, 11.682], [1.856, 8.238, 7.319], [0.531, 8.609, 13.989], [0.355, 0.102, 9.297], [8.982, 2.022, 6.52], [10.392, 9.069, 8.771], [0.234, 5.494, 12.213], [5.424, 8.037, 9.945], [1.319, 4.576, 14.501], [2.26, 1.358, 7.036], [3.602, 4.779, 7.304], [3.718, 9.927, 8.529], [-0.527, 1.623, 15.008], [2.317, 4.683, 5.113], [7.715, 3.151, 9.599], [6.037, 0.808, 11.693], [7.567, 8.204, 8.36], [1.594, 2.268, 5.887], [10.159, 4.002, 5.275], [4.715, 6.122, 5.384], [6.066, 3.047, 6.19], [4.106, 3.856, 9.828], [7.518, 1.068, 11.097], [0.318, 7.854, 7.795], [0.245, 6.421, 8.568], [3.263, 9.001, 11.002], [8.157, 9.908, 6.26], [2.848, 0.658, 12.702], [4.162, 3.597, 8.247], [0.611, 2.936, 12.136], [0.218, 5.564, 13.876], [7.372, 3.883, 5.665], [3.384, 2.216, 7.848], [7.768, 0.681, 8.402], [3.17, 9.232, 7.152], [5.41, 7.195, 6.394], [6.065, 4.487, 11.43], [7.334, 5.935, 9.799], [2.19, 10.046, 11.796], [5.585, 6.609, 7.909], [2.811, 0.039, 6.259], [5.191, 2.182, 11.834], [9.612, 7.793, 6.674], [8.996, 4.578, 7.55], [4.389, 8.449, 6.462], [5.712, 3.369, 7.761], [3.556, 4.151, 12.37], [3.752, 0.249, 22.829], [4.322, 7.648, 18.064], [5.224, 0.25, 21.444], [2.669, 0.466, 19.111], [2.459, 9.007, 23.201], [7.744, 7.248, 21.25], [9.43, 8.739, 13.908], [9.654, 8.013, 19.159], [-0.102, 1.798, 17.676], [7.748, 3.749, 21.251], [9.479, 7.738, 16.594], [3.752, 3.75, 22.832], [6.336, 5.502, 21.736], [3.57, 5.242, 18.462], [8.244, 7.6, 15.056], [5.219, 7.251, 21.442], [-0.347, 1.999, 23.252], [-0.348, 9.001, 23.254], [2.732, 0.112, 15.769], [6.176, 3.872, 17.651], [7.497, 3.816, 19.142], [6.5, 1.978, 19.672], [1.338, 5.519, 19.645], [2.499, 0.251, 21.243], [4.9, 8.998, 23.257], [1.498, 7.304, 17.439], [9.004, 3.749, 22.832], [3.689, 2.221, 18.775], [1.086, 5.504, 21.73], [9.504, 0.473, 16.12], [6.619, 0.388, 17.323], [3.581, 1.806, 15.456], [1.089, 2.002, 21.729], [-0.032, 7.253, 21.439], [4.019, 10.428, 17.646], [6.339, 2.0, 21.737], [1.219, 1.864, 19.615], [8.796, 2.368, 18.684], [5.584, 9.067, 17.177], [7.951, 7.155, 19.093], [5.224, 3.751, 21.445], [6.404, 5.622, 19.636], [1.088, 9.002, 21.727], [-0.027, 0.252, 21.438], [-0.35, 5.501, 23.254], [4.897, 5.501, 23.258], [6.865, 6.923, 13.815], [2.384, 3.731, 19.116], [9.002, 7.25, 22.832], [7.75, 0.244, 21.251], [1.469, 0.312, 17.437], [6.754, 9.063, 19.356], [4.99, 5.534, 15.779], [7.709, 0.433, 19.087], [2.497, 3.752, 21.248], [9.007, 0.248, 22.831], [7.71, 5.502, 23.205], [7.713, 2.002, 23.206], [0.117, 8.923, 17.694], [2.457, 5.506, 23.201], [4.251, 9.135, 15.512], [9.803, 2.912, 16.014], [6.337, 9.0, 21.735], [2.492, 7.26, 21.246], [-0.029, 3.752, 21.439], [2.46, 2.003, 23.2], [3.749, 7.252, 22.83], [4.9, 2.0, 23.258], [2.56, 7.086, 19.058], [1.754, 9.035, 19.449], [7.71, 9.0, 23.208], [5.357, 5.748, 17.642], [3.839, 7.329, 13.299], [2.246, 2.683, 13.549], [1.303, 10.534, 10.562], [2.546, 6.532, 11.737], [6.647, 4.486, 14.214], [5.288, 0.066, 10.47], [-0.084, 5.287, 16.956], [6.316, 2.318, 15.232], [7.353, 0.639, 14.802], [9.593, 10.504, 18.606], [5.43, 8.475, 13.732], [9.266, 5.684, 14.591], [5.151, 2.061, 16.98], [6.858, 9.056, 15.449], [2.981, 6.806, 15.437], [6.834, 7.223, 17.306], [8.716, 5.325, 18.606], [1.203, 3.416, 17.629]]}, "run_times": ["melt and quench of 2 cells with the learned potential PET-MAD, 64 runs (162 atoms): 1,963 to 6,374 s each on 4 vCPUs (AMD EPYC, Intel Xeon).", "r²SCAN relaxation, 128 runs (162 atoms): 132 to 959 s each on 16 vCPUs (AMD EPYC, Intel Xeon).", "HSE06 single point, 4 runs (162 atoms): 443 to 1,154 s each on 16 vCPUs (AMD EPYC, Intel Xeon)."]}